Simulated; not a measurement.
{"formula": "Ge2V2O7", "space_group": "C2/c", "property": "phonon spectrum", "method": {"name": "harmonic phonons by finite displacements in r²SCAN+U", "program": "The DFT code for the forces and phonopy 4.13 for the interpolation, with our own scripts for the force constants and sums", "known_error": "In our tests of r²SCAN on magnetic insulators, mostly with a U, the highest optical frequency at Γ, without any longitudinal shift, was typically 1% from the measured one and at worst 35% (17 crystals), and the entropy, which lacks the spins' part, up to 22% too low (4)."}, "notes": ["The force constants are from frozen waves at 6 distinct wavevectors, on a superlattice that is at least 10 Å across.", "The LO–TO splitting is from Born charges and ε∞ found by perturbation theory with PBEsol+U, on the crystal as relaxed in PBEsol+U, with a U of 2.4 eV on V, so the longitudinal modes and the highest frequency are less sure than the rest.", "The optical frequencies at Γ are without the shift of the longitudinal modes.", "The sums over the modes are given whether or not the crystal survives to each temperature, and leave out anharmonicity, thermal expansion and the spins' part.", "An instability between the calculated wavevectors could be missed, as could a weak one to a uniform strain.", "The Debye temperature is that of a Debye spectrum with the same mean frequency, and can lie far from the usual one, which rests on the sound waves.", "The dispersion's lines are in the reciprocal axes of the conventional cell, and run from Γ up to the wave that doubles the primitive cell. A point with * is interpolated, which is least sure for the lowest branches, and can make a real mode imaginary. At ζ = 0 the longitudinal modes have their shift for that direction.", "Wavevectors q are in the reciprocal axes of the conventional cell. After ≡ comes the shortest equivalent one.", "The remaining notes are on the crystal's structure and ground state.", "In our tests on oxides, the gap in r²SCAN with a U missed measured ones by 0.5 eV on average, and was about as often too wide as too narrow.", "r²SCAN+U can choose the wrong magnetic order, or give one to a crystal that really has none."], "values": {"has_imaginary_modes": false, "highest_frequency_cm-1": 947, "optical_frequencies_at_gamma_cm-1": [79, 87, 88, 107, 110, 112, 131, 136, 146, 175, 176, 178, 197, 199, 215, 223, 231, 232, 241, 252, 263, 266, 272, 283, 283, 302, 317, 323, 346, 354, 355, 363, 391, 394, 395, 432, 433, 438, 462, 473, 485, 496, 506, 514, 524, 552, 555, 594, 596, 715, 738, 738, 748, 760, 779, 782, 794, 848, 876, 891, 897, 912, 919], "highest_longitudinal_frequency_at_gamma_cm-1": 946, "frequencies_at_zone_boundary_cm-1": {"q = (0, 0, 1/2)": [55, 55, 65, 65, 85, 85, 103, 103, 117, 117, 154, 154, 163, 163, 187, 187, 206, 206, 216, 216, 248, 248, 266, 266, 273, 273, 289, 289, 311, 311, 340, 340, 356, 356, 376, 376, 395, 395, 433, 433, 453, 453, 477, 477, 505, 505, 518, 518, 551, 551, 600, 600, 738, 738, 754, 754, 781, 781, 793, 793, 882, 882, 903, 903, 916, 916], "q = (1/2, 1/2, 0)": [65, 70, 91, 94, 96, 108, 114, 115, 115, 132, 134, 140, 164, 176, 187, 199, 200, 216, 217, 236, 241, 241, 242, 248, 259, 264, 284, 297, 301, 310, 325, 332, 351, 352, 362, 368, 389, 403, 440, 442, 453, 460, 484, 490, 500, 509, 524, 544, 550, 563, 599, 602, 718, 738, 739, 754, 769, 779, 799, 811, 855, 878, 881, 892, 927, 947], "q = (1, 0, 0) ≡ (0, 1, 0)": [69, 82, 94, 97, 108, 113, 120, 124, 129, 144, 148, 160, 163, 169, 187, 187, 201, 207, 214, 230, 232, 235, 250, 256, 260, 266, 275, 286, 309, 318, 323, 325, 331, 338, 354, 374, 378, 393, 425, 447, 449, 463, 488, 506, 509, 522, 527, 545, 546, 557, 595, 600, 729, 729, 741, 750, 757, 787, 812, 812, 861, 870, 891, 903, 925, 927], "q = (1/2, 1/2, 1/2)": [69, 82, 82, 97, 99, 106, 107, 117, 118, 140, 146, 151, 169, 171, 173, 194, 197, 206, 215, 217, 233, 247, 248, 256, 261, 269, 276, 282, 312, 319, 328, 333, 352, 352, 369, 372, 379, 402, 439, 440, 450, 460, 482, 500, 500, 504, 525, 540, 548, 587, 588, 598, 727, 729, 738, 757, 766, 771, 808, 809, 852, 872, 891, 891, 927, 946], "q = (1, 0, 1/2) ≡ (0, 1, 1/2)": [81, 81, 93, 93, 109, 109, 121, 121, 144, 144, 159, 159, 173, 173, 180, 180, 195, 195, 215, 215, 243, 243, 252, 252, 262, 262, 272, 272, 307, 307, 328, 328, 348, 348, 364, 364, 382, 382, 436, 436, 456, 456, 495, 495, 519, 519, 525, 525, 575, 575, 586, 586, 723, 723, 750, 750, 774, 774, 811, 811, 868, 868, 895, 895, 926, 926]}, "dispersion_cm-1": {"(ζ, 0, 0)": {"ζ = 0": [0, 0, 0, 79, 87, 88, 107, 110, 112, 131, 136, 146, 175, 178, 180, 197, 199, 217, 223, 231, 232, 241, 252, 263, 272, 278, 283, 292, 302, 317, 323, 346, 354, 355, 363, 394, 394, 395, 432, 433, 454, 462, 473, 485, 496, 506, 514, 552, 554, 555, 596, 606, 719, 738, 748, 760, 779, 782, 794, 804, 852, 876, 891, 897, 919, 945], "ζ = 1/2*": [61, 73, 78, 82, 100, 104, 112, 114, 124, 135, 139, 160, 164, 169, 179, 180, 190, 192, 210, 226, 247, 248, 252, 261, 263, 276, 288, 291, 307, 314, 327, 337, 341, 346, 365, 377, 395, 399, 438, 439, 454, 455, 481, 498, 502, 504, 527, 541, 542, 552, 603, 607, 722, 734, 746, 749, 776, 785, 799, 807, 856, 878, 885, 888, 927, 942], "ζ = 1": [69, 82, 94, 97, 108, 113, 120, 124, 129, 144, 148, 160, 163, 169, 187, 187, 201, 207, 214, 230, 232, 235, 250, 256, 260, 266, 275, 286, 309, 318, 323, 325, 331, 338, 354, 374, 378, 393, 425, 447, 449, 463, 488, 506, 509, 522, 527, 545, 546, 557, 595, 600, 729, 729, 741, 750, 757, 787, 812, 812, 861, 870, 891, 903, 925, 927]}, "(0, ζ, 0)": {"ζ = 0": [0, 0, 0, 80, 87, 88, 107, 110, 112, 131, 136, 146, 175, 176, 178, 199, 207, 215, 226, 232, 233, 241, 252, 263, 265, 272, 283, 284, 302, 317, 323, 346, 354, 356, 363, 391, 394, 397, 433, 435, 438, 462, 473, 487, 496, 514, 524, 552, 555, 574, 594, 597, 715, 738, 748, 760, 763, 782, 794, 806, 848, 876, 897, 912, 919, 935], "ζ = 1/2*": [57, 65, 72, 93, 96, 101, 131, 134, 140, 142, 149, 158, 161, 164, 171, 189, 189, 201, 214, 232, 236, 241, 247, 258, 268, 269, 277, 300, 301, 308, 322, 324, 334, 366, 368, 374, 379, 392, 434, 442, 444, 465, 482, 499, 506, 521, 534, 539, 554, 574, 585, 597, 721, 740, 744, 745, 760, 791, 792, 817, 850, 881, 884, 918, 922, 925], "ζ = 1": [69, 82, 94, 97, 108, 113, 120, 124, 129, 144, 148, 160, 163, 169, 187, 187, 201, 207, 214, 230, 232, 235, 250, 256, 260, 266, 275, 286, 309, 318, 323, 325, 331, 338, 354, 374, 378, 393, 425, 447, 449, 463, 488, 506, 509, 522, 527, 545, 546, 557, 595, 600, 729, 729, 741, 750, 757, 787, 812, 812, 861, 870, 891, 903, 925, 927]}, "(0, 0, ζ)": {"ζ = 0": [0, 0, 0, 79, 87, 88, 107, 110, 112, 131, 136, 146, 175, 176, 178, 197, 199, 223, 231, 232, 235, 241, 252, 263, 272, 274, 283, 302, 307, 318, 323, 346, 354, 355, 363, 394, 395, 397, 432, 433, 438, 462, 473, 485, 496, 506, 514, 525, 552, 555, 596, 601, 738, 738, 748, 760, 779, 782, 788, 794, 876, 891, 897, 898, 913, 919], "ζ = 1/4*": [29, 35, 60, 77, 81, 83, 98, 108, 111, 134, 141, 148, 170, 179, 181, 193, 201, 204, 223, 229, 243, 248, 256, 265, 273, 275, 285, 301, 306, 309, 336, 342, 353, 357, 366, 387, 394, 397, 432, 433, 443, 459, 474, 482, 499, 510, 512, 523, 551, 554, 597, 601, 738, 738, 750, 758, 780, 781, 790, 794, 878, 886, 900, 902, 914, 918], "ζ = 1/2": [55, 55, 65, 65, 85, 85, 103, 103, 117, 117, 154, 154, 163, 163, 187, 187, 206, 206, 216, 216, 248, 248, 266, 266, 273, 273, 289, 289, 311, 311, 340, 340, 356, 356, 376, 376, 395, 395, 433, 433, 453, 453, 477, 477, 505, 505, 518, 518, 551, 551, 600, 600, 738, 738, 754, 754, 781, 781, 793, 793, 882, 882, 903, 903, 916, 916]}}, "density_of_states": {"bin_width_cm-1": 50, "percent_of_modes": [1, 7, 9, 9, 9, 8, 8, 7, 4, 5, 7, 5, 1, 0, 5, 5, 2, 5, 4]}, "mean_frequency_cm-1": 410, "mean_frequency_by_element_cm-1": {"Ge": 296, "V": 311, "O": 471}, "debye_temperature_of_the_mean_frequency_K": 787, "widest_gap_cm-1": 105, "branch_groups": [{"branches": 38, "range_cm-1": [0, 403], "kinetic_energy_percent": {"O": 53, "Ge": 24, "V": 23}}, {"branches": 14, "range_cm-1": [425, 609], "kinetic_energy_percent": {"O": 67, "V": 19, "Ge": 14}}, {"branches": 8, "range_cm-1": [714, 818], "kinetic_energy_percent": {"O": 89}}, {"branches": 6, "range_cm-1": [848, 947], "kinetic_energy_percent": {"O": 91}}], "zero_point_energy_meV_per_atom": 76.3, "vibrational_free_energy_meV_per_atom": {"50 K": 76, "100 K": 75, "200 K": 66, "298 K": 51, "600 K": -30, "1000 K": -191}, "vibrational_entropy_J_per_K_mol_atoms": {"50 K": 1.2, "100 K": 4.6, "200 K": 11.8, "298 K": 18.2, "600 K": 32.5, "1000 K": 44.4}, "isochoric_heat_capacity_J_per_K_mol_atoms": {"50 K": 2.7, "100 K": 7.3, "200 K": 13.9, "298 K": 17.8, "600 K": 22.5, "1000 K": 24.0}, "isochoric_specific_heat_at_298_K_J_per_g_K": 0.546, "mean_on_site_force_constant_N_per_m": {"Ge": 569, "V": 375, "O": 277}, "rms_displacement_along_one_axis_at_298_K_Å": {"Ge": 0.077, "V": 0.074, "O": 0.105}, "rms_displacement_along_one_axis_at_0_K_Å": {"Ge": 0.037, "V": 0.039, "O": 0.061}, "rms_displacement_by_axis_at_298_K_Å": {"Ge": {"a": 0.079, "b": 0.079, "c": 0.078}, "V": {"a": 0.081, "b": 0.067, "c": 0.076}, "O": {"a": 0.106, "b": 0.097, "c": 0.115}}}, "structure": {"cell": {"a": 7.238, "b": 8.256, "c": 9.985, "beta": 110.05}, "sites": [["Ge", "8f", 0.1966, -0.0024, 0.2058], ["V", "8f", 0.0529, 0.3268, 0.9795], ["O", "4e", 0, 0.0752, 0.25], ["O", "8f", 0.099, 0.4776, 0.1354], ["O", "8f", 0.1482, 0.1833, 0.6152], ["O", "8f", 0.245, 0.1518, 0.099]], "relaxed_in": "r²SCAN+U (U = 1 eV on V)", "starting_structure": "a calculated one from the Materials Project"}, "ground_state": {"method": "r²SCAN+U", "program": "dft", "energy_above_hull_meV_per_atom": 58, "magnetic_order": "antiferromagnetic"}, "notes_on_the_results": {"notes": ["The zone's boundary is listed only where a wave doubles the cell. The softest mode there has 43% of its kinetic energy on Ge, 33% on O and 25% on V, and moves the atoms mostly along a.", "The forces are those of its calculated antiferromagnetic order at 0 K."]}, "run_times": {"this_property": ["r²SCAN+U single point, 152 runs (spin-polarised): from 35 s (22 atoms, 96 k-points) to 2.7 min (44 atoms, 48 k-points) on 16 vCPUs (AMD EPYC), summing to 3.8 h.", "PBEsol+U single point, 4 runs (22 atoms, spin-polarised): from 18 s (24 k-points, light settings) to 37 s (45 k-points) on 4 vCPUs (AMD EPYC), summing to 1.8 min.", "PBEsol+U single point (22 atoms, 144 k-points, spin-polarised): 29 s on 16 vCPUs (AMD EPYC).", "PBEsol+U search for the lowest filling of the orbitals, 2 runs (22 atoms, 9 k-points, spin-polarised, light settings): 14 to 40 s each on 4 vCPUs (AMD EPYC).", "PBEsol+U relaxation (22 atoms, 45 k-points, spin-polarised, 7 steps): 28 s on 16 vCPUs (AMD EPYC).", "PBEsol+U single point with band energies, 2 runs (22 atoms, 144 k-points, spin-polarised): 30 s (bands at 33 k-points) and 43 s (bands at 92 k-points) on 16 vCPUs (AMD EPYC).", "PBEsol+U DFPT permittivity and Born charges with their ground state (22 atoms, 48 k-points, 4×4×4 k-mesh for the field's response in a reduced basis, spin-polarised): 4.5 min on 16 vCPUs (AMD EPYC).", "phonopy, phonon spectrum and thermal properties from given force constants (22 atoms): 7 s on 4 vCPUs (AMD EPYC).", "phonopy, phonon density of states from given force constants (22 atoms): 4 s on 4 vCPUs (AMD EPYC).", "phonopy, phonon dispersion from given force constants (22 atoms): 2 s on 4 vCPUs (AMD EPYC).", "Together these used 62 vCPU-hours."]}}